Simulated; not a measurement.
{"formula": "Pt12Zn3Al", "space_group": "P4/mmm", "property": "relaxed structure and formation energy", "method": {"name": "r²SCAN", "program": "our DFT code", "known_error": "On alloys and other crystals with few anions or none in our tests, it missed measured formation enthalpies by 0.05 eV per atom and volumes by 1.5% on average. Its competing phases and elements may have used any of our builds. Put on one zero, their energies agreed within 0.13 meV per atom in nine of ten, but about one magnetic run in fifty ended in another state."}, "notes": ["A learned potential took the relaxation's first steps, and DFT finished it. No distortion of lower symmetry was looked for, except any that an order of spins or orbitals brings, so the crystal may be unstable against one.", "The values with spin–orbit coupling rest on a further run, with no atom moved. All the others leave it out. In our tests on six compounds, our DFT code and VASP differed by 0.01 eV per atom on average in the coupling's effect on the formation energy.", "The hull is built from a list of measured and predicted phases of these elements, in the same method. Most of those were relaxed by a learned potential and then loosely by DFT, which in a few left the potential's cell as it was.", "In our tests the cohesive energies of 22 transition metals missed by 0.4 eV per atom on average, and a compound carries its elements' errors in proportion.", "The states at the Fermi level are averaged over about 0.1 eV.", "A label such as Pt1 counts that element's sites, in the structure's order.", "The formation energy is relative to fcc Pt, hcp Zn and fcc Al.", "Our list of phases has no other structure of this formula, so none was compared."], "structure": {"cell": {"a": 3.895, "c": 15.562}, "sites": [["Pt", "1a", 0, 0, 0], ["Pt", "1b", 0, 0, 0.5], ["Pt", "2g", 0, 0, 0.2509], ["Pt", "4i", 0, 0.5, 0.1252], ["Pt", "4i", 0, 0.5, 0.3766], ["Zn", "1c", 0.5, 0.5, 0], ["Zn", "2h", 0.5, 0.5, 0.2496], ["Al", "1d", 0.5, 0.5, 0.5]], "relaxed_in": "r²SCAN", "before_relaxation": {"source": "a calculated one from the Alexandria database", "space_group": "P4/mmm", "cell": {"a": 3.934, "c": 15.664}, "sites": [["Pt", "1a", 0, 0, 0], ["Pt", "1b", 0, 0, 0.5], ["Pt", "2g", 0, 0, 0.2511], ["Pt", "4i", 0, 0.5, 0.1253], ["Pt", "4i", 0, 0.5, 0.3768], ["Zn", "1c", 0.5, 0.5, 0], ["Zn", "2h", 0.5, 0.5, 0.2498], ["Al", "1d", 0.5, 0.5, 0.5]]}}, "values": {"formation_energy_eV_per_atom": -0.454, "energy_above_hull_meV_per_atom": 4, "cohesive_energy_eV_per_atom": 5.21, "band_gap_eV": 0.0, "states_at_fermi_level_per_eV_per_atom": 0.78, "unenhanced_sommerfeld_coefficient_mJ_per_K2_per_mol_of_atoms": 1.85, "density_g_per_cm3": 18.03, "volume_Å3_per_atom": 14.76, "magnetic_order": "none", "formation_energy_with_spin_orbit_eV_per_atom": -0.427, "band_gap_with_spin_orbit_eV": 0.0, "states_at_fermi_level_with_spin_orbit_per_eV_per_atom": 0.89, "dimensions_of_bonding": 3, "is_polar": false, "nearest_neighbours_Å": {"Pt–Al": 2.74, "Pt–Pt": 2.74, "Pt–Zn": 2.75}, "neighbours": {"Pt1, Pt3 and Pt4": "4 Zn at 2.75 to 2.76 Å and 8 Pt at 2.75 to 2.76 Å [cuboctahedron]", "Pt2": "8 Pt at 2.74 Å and 4 Al at 2.75 Å [cuboctahedron]", "Pt5": "8 Pt (2 at 2.74, 4 at 2.75 and 2 at 2.76 Å), 2 Al at 2.74 Å and 2 Zn at 2.77 Å [cuboctahedron]", "Zn1 and Zn2": "12 Pt at 2.75 to 2.77 Å [cuboctahedron]", "Al": "12 Pt (8 at 2.74 and 4 at 2.75 Å) [cuboctahedron]"}, "shortest_distances_of_other_pairs_Å": {"Zn–Zn": 3.88, "Al–Al": 3.9, "Zn–Al": 3.9}, "lowest_mixture_of_other_formulas": [{"formula": "Pt3Zn", "space_group": "Pm-3m", "share_of_atoms": 0.75, "formation_energy_eV_per_atom": -0.364, "structure_is_from": "the Materials Project"}, {"formula": "Pt3Al", "space_group": "P4/mbm", "share_of_atoms": 0.25, "formation_energy_eV_per_atom": -0.736, "structure_is_from": "the Materials Project"}], "energy_above_that_mixture_meV_per_atom": 4}, "notes_on_the_results": {"notes": ["The relaxed crystal is itself among the listed phases, one from Alexandria.", "No lower state came from starting with parallel or opposed spins."]}, "run_times": {"relaxation_and_ground_state": ["The learned potential PET-MAD, first guess at the structure, which DFT may not use (16 atoms): 13 s on 4 vCPUs (AMD EPYC).", "Our DFT code, r²SCAN single point, 2 runs (16 atoms): 23 s (243 k-points, light settings) and 26 s (32 k-points, spin-polarised) on 4 vCPUs (Intel Xeon).", "Our DFT code, r²SCAN single point, 13 runs (16 atoms): from 9 s to 23 s (both of those: 243 k-points, spin-polarised, light settings) on 16 vCPUs (Intel Xeon), summing to 3.5 min.", "Our DFT code, r²SCAN relaxation (16 atoms, 196 k-points, 4 steps): 21 s on 16 vCPUs (Intel Xeon).", "Our DFT code, r²SCAN single point with band energies (16 atoms, 196 k-points, bands at 111 k-points): 17 s on 16 vCPUs (Intel Xeon).", "Our DFT code, r²SCAN single point with density of states (16 atoms, 98 k-points, 784-point k-mesh for the density of states): 17 s on 16 vCPUs (Intel Xeon).", "Our DFT code, r²SCAN+SOC single point with density of states (16 atoms, 98 k-points, 784-point k-mesh for the density of states): 72 s on 16 vCPUs (Intel Xeon).", "Together these used 95 vCPU-minutes."]}}